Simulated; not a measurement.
{"series": "Loss of SMe2 from B(SMe2)Z3 as a neutral molecule, in the gas", "what_changes": "the ligand Z, which stays", "about": "These values are gathered from the members' own records, and the series may have further members that aren't given here. A pair of members is compared in the methods that have both. The methods disagree on it if two put it in opposite orders, each by more than any stated margin, and it's otherwise too close to tell if one is within that margin. Signs are counted likewise. A percentage is null where the mean size is within the margin. Agreement between methods doesn't show that they're right.", "quantities": [{"quantity": "the reaction's enthalpy at 298 K, in kJ/mol", "methods_and_checks": ["Single points, in Gaussian bases, on PBE0-D3(BJ) structures, with shared vibrational and spin–orbit terms. CCSD(T) is in a triple-zeta basis, with MP2's correction to quadruple zeta. A member may never have been made. The check that follows covers only the members that are marked as within it. On 25 measured binding enthalpies of neutral ligands (mostly CO on transition metals, and amines and ethers on group 13), ωB97M-V is off by a mean of 13 kJ/mol (12%), and misses the marks that were set beforehand."], "members": [{"member": "BH3(SMe2) (Z = H)", "note": "It's within the check.", "ωB97M-V": 107.7, "PBE0-D3(BJ)": 126.2, "r²SCAN-D4": 124.8, "ωB97M(2)": 108.0, "CCSD(T)": 103.0}, {"member": "BMe3(SMe2) (Z = Me)", "note": "It's within the check.", "ωB97M-V": 30.3, "PBE0-D3(BJ)": 40.1, "r²SCAN-D4": 35.3, "ωB97M(2)": 33.8, "CCSD(T)": 35.5}, {"member": "BF3(SMe2) (Z = F)", "note": "It's within the check.", "ωB97M-V": 41.6, "PBE0-D3(BJ)": 46.3, "r²SCAN-D4": 50.1, "ωB97M(2)": 39.1, "CCSD(T)": 35.7}, {"member": "BCl3(SMe2) (Z = Cl)", "note": "It's within the check.", "ωB97M-V": 64.5, "PBE0-D3(BJ)": 73.5, "r²SCAN-D4": 67.1, "ωB97M(2)": 64.9, "CCSD(T)": 63.8}, {"member": "BBr3(SMe2) (Z = Br)", "note": "It's within the check.", "ωB97M-V": 80.4, "PBE0-D3(BJ)": 90.0, "r²SCAN-D4": 80.5, "ωB97M(2)": 82.8, "CCSD(T)": 82.0}], "agreement": {"margin": 4.0, "all methods": {"on_each_member's_sign": {"agree": 5, "disagree": 0}, "on_each_pair's_order": {"agree": 9, "disagree": 0, "too_close_to_tell": 1}}, "PBE0-D3(BJ) against ωB97M-V": {"on_each_member's_sign": {"agree": 5, "disagree": 0}, "on_each_pair's_order": {"agree": 10, "disagree": 0}, "mean_difference": 10.3, "mean_absolute_difference_as_percent_of_the_mean_size": 15.9, "mean_absolute_difference_in_changes_between_members_as_percent_of_their_mean_size": 14.7}, "r²SCAN-D4 against ωB97M-V": {"on_each_member's_sign": {"agree": 5, "disagree": 0}, "on_each_pair's_order": {"agree": 10, "disagree": 0}, "mean_difference": 6.66, "mean_absolute_difference_as_percent_of_the_mean_size": 10.3, "mean_absolute_difference_in_changes_between_members_as_percent_of_their_mean_size": 20.6}, "ωB97M(2) against ωB97M-V": {"on_each_member's_sign": {"agree": 5, "disagree": 0}, "on_each_pair's_order": {"agree": 10, "disagree": 0}, "mean_difference": 0.82, "mean_absolute_difference_as_percent_of_the_mean_size": 2.8, "mean_absolute_difference_in_changes_between_members_as_percent_of_their_mean_size": 7.3}, "CCSD(T) against ωB97M-V": {"on_each_member's_sign": {"agree": 5, "disagree": 0}, "on_each_pair's_order": {"agree": 9, "disagree": 0, "too_close_to_tell": 1}, "mean_difference": -0.9, "mean_absolute_difference_as_percent_of_the_mean_size": 5.6, "mean_absolute_difference_in_changes_between_members_as_percent_of_their_mean_size": 14.7}}}, {"quantity": "the length of the bond that breaks, in Å", "methods_and_checks": ["Relaxed in PBE0-D3(BJ), in the DFT code. On 33 measured gas-phase bond lengths, PBE0-D3(BJ) is off by a mean of 0.009 Å (0.5%), and passes the marks that were set beforehand."], "members": [{"member": "BH3(SMe2) (Z = H)", "PBE0-D3(BJ)": 1.924}, {"member": "BMe3(SMe2) (Z = Me)", "PBE0-D3(BJ)": 2.051}, {"member": "BF3(SMe2) (Z = F)", "PBE0-D3(BJ)": 2.148}, {"member": "BCl3(SMe2) (Z = Cl)", "PBE0-D3(BJ)": 1.997}, {"member": "BBr3(SMe2) (Z = Br)", "PBE0-D3(BJ)": 1.964}]}]}